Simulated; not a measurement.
{"formula": "Ti3W", "space_group": "Cmcm", "property": "magnetic ground state among collinear orders", "method": {"name": "r²SCAN", "program": "dft", "known_error": "On metals with no moment on V to Ni or in an f shell in our tests, it told rightly whether a magnet has a net moment or is an antiferromagnet in 4 of 7, gave moments to 7 of 18 that have no magnetic order, and made weak magnets' moments several times too large. Its competing phases and elements may have used one too. Put on one zero, their energies agreed within 0.13 meV per atom in nine of ten, but about one magnetic run in fifty ended in another state."}, "notes": ["The values leave out spin–orbit coupling."], "structure": {"cell": {"a": 6.665, "b": 8.966, "c": 4.426}, "sites": [["Ti", "4c", 0, 0.1187, 0.25], ["Ti", "8g", 0.2273, 0.3778, 0.25], ["W", "4c", 0, 0.6369, 0.25]], "relaxed_in": "r²SCAN", "starting_structure": "a calculated one from the Open Quantum Materials Database"}, "values": {"magnetic_order": "none", "kind_of_order_is_decided_in_this_method": true, "net_moment_μB_per_formula_unit": 0.0}, "ground_state": {"method": "r²SCAN", "program": "dft", "energy_above_hull_meV_per_atom": 101}, "notes_on_the_results": {"notes": ["Another structure of this formula, one from Alexandria in space group P2_1/m, lies 32 meV per atom below the crystal.", "No lower state came from starting with parallel or opposed spins. The first, coarse run had moments, which died in the relaxation."]}}